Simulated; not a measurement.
{"formula": "InAsSe", "space_group": "Pnma", "property": "quasiparticle band gap", "method": {"name": "G₀W₀ from r²SCAN, without phonons or spin–orbit coupling, but for the values that name the coupling", "program": "dft", "known_error": "In our tests on 16 semiconductors with heavy atoms, none an oxide, G₀W₀ from r²SCAN missed the measured band gap by 0.2 eV on average without spin–orbit coupling, and by 0.13 with it."}, "notes": ["For the gap with spin–orbit coupling, each band edge is moved as the coupling moves it in r²SCAN.", "The DFT code gives the quasiparticle levels, and our own scripts extrapolate them in plane waves and k-points and interpolate them onto a denser mesh of k-points.", "Coordinates of k are in the reciprocal axes of the conventional cell."], "values": {"band_gap_eV": 1.44, "gap_type": "indirect, but nearly direct", "valence_top_at": "zone-boundary point k = (0, 0, 0.5)", "conduction_bottom_at": "near k = (0, 0, 0.39)", "least_direct_gap_eV": 1.46, "least_direct_gap_at": "near k = (0, 0, 0.44)", "numerical_error_eV": 0.06, "quasiparticle_weight_at_valence_top": 0.76, "quasiparticle_weight_at_conduction_bottom": 0.78, "gap_between_the_same_states_in_r²SCAN_eV": 0.94, "gap_between_the_same_states_with_bare_exchange_eV": 5.6, "band_gap_with_spin_orbit_eV": 1.43, "least_direct_gap_with_spin_orbit_eV": 1.45}, "structure": {"cell": {"a": 7.496, "b": 3.895, "c": 11.003}, "sites": [["In", "4c", 0.1605, 0.25, 0.0845], ["As", "4c", 0.0074, 0.25, 0.4242], ["Se", "4c", 0.0491, 0.25, 0.8461]], "relaxed_in": "r²SCAN+rVV10", "starting_structure": "a calculated one from the Alexandria database"}, "ground_state": {"method": "r²SCAN+rVV10", "program": "dft", "energy_above_hull_meV_per_atom": 41, "band_gap_eV": 0.91, "magnetic_order": "none"}, "notes_on_the_results": {"notes": ["G₀W₀ starts from r²SCAN without rVV10, whose gap on this structure is 0.94 eV.", "At their nearest, the two edges' k-points lie 0.06 Å⁻¹ apart.", "On 48 k-points, with the screening and the empty bands cut off at 100 eV, G₀W₀'s gap is an unconverged 1.38 eV. Extrapolating the mesh, from 20 and 48 points, changes that by +0.01 eV. Extrapolating the basis, by runs with harder PAW files and cutoffs of up to 260 eV on a coarser mesh, and by a remainder that is fitted to higher cutoffs in small cells, changes it by +0.06 eV. An edge lies between the mesh's points, where the correction is interpolated. The numerical error is about ±0.06 eV, mostly from the basis.", "Spin–orbit coupling changes r²SCAN's gap by under 0.02 eV."]}, "run_times": {"this_property": ["G₀W₀@r²SCAN quasiparticle energies with their ground state, 2 runs (12 atoms): 28 s (20 k-points, 817 bands, 100 eV screening cutoff) and 55 s (2 k-points, 3,162 bands, 260 eV screening cutoff) on 16 vCPUs (AMD EPYC).", "G₀W₀@r²SCAN quasiparticle energies with their ground state (12 atoms, 48 k-points, 817 bands, 100 eV screening cutoff): 26 s on 60 vCPUs (AMD EPYC).", "G₀W₀@r²SCAN quasiparticle energies with their ground state, 3 runs (12 atoms, 2 k-points): from 10 s (817 bands, 100 eV screening cutoff) to 37 s (1,650 bands, 165 eV screening cutoff) on 4 vCPUs (AMD EPYC), summing to 64 s.", "r²SCAN+rVV10 single point with band energies, 2 runs (12 atoms, 72 k-points): 9 s (bands at 4 k-points) and 13 s (bands at 17 k-points) on 4 vCPUs (AMD EPYC).", "r²SCAN single point, 2 runs (12 atoms): 6 s (30 k-points) and 15 s (120 k-points) on 4 vCPUs (AMD EPYC).", "r²SCAN single point with band energies (12 atoms, 30 k-points, bands at 67 k-points): 8 s on 16 vCPUs (AMD EPYC).", "r²SCAN single point with band energies, 4 runs (12 atoms, 30 k-points): from 7 s (bands at 7 k-points) to 10 s (bands at 4 k-points) on 4 vCPUs (AMD EPYC), summing to 35 s.", "r²SCAN+SOC single point with band energies (12 atoms, 30 k-points, with a search for the band edges over many further k-points): 4 s on one H100 GPU.", "Together these used 60 vCPU-minutes and 4 s of an H100."]}}